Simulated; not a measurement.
{"formula": "Pb4IF7", "space_group": "Cmcm", "property": "effective masses", "method": {"name": "r²SCAN without spin–orbit coupling or phonons, as the bare bands' conductivity masses, averaged over each edge's carriers at 300 K", "program": "The DFT code and BoltzTraP2 26.3.1", "known_error": "Without spin–orbit coupling, masses in compounds of Tl, Pb, Bi, Po or At can be far off, and in our tests on two lead chalcogenides were about four times the measured ones or more."}, "notes": ["A carrier's mass is the harmonic mean over directions.", "The distance to the next band is the least at one k-point, among the states within 0.1 eV of the edge.", "Spin–orbit coupling on its heavy atoms can change the masses markedly.", "Spin–orbit coupling splits a degenerate valence top, and can make the holes' density-of-states mass lighter.", "Values are capped at 50 mₑ. A heavier mass is only rough, and the interpolation's noise can make it far too light.", "Coordinates of k are in the reciprocal axes of the conventional cell.", "The remaining notes are on the crystal's structure and ground state.", "Without spin–orbit coupling, the gap in r²SCAN of a halide of Tl or Pb is typically about 10% too narrow.", "With spin–orbit coupling a gap in r²SCAN is usually too narrow, so it needn't be nearer the real one than the gap without."], "structure": {"cell": {"a": 6.093, "b": 24.964, "c": 6.018}, "sites": [["Pb", "4c", 0, 0.0465, 0.25], ["Pb", "4c", 0, 0.4414, 0.25], ["Pb", "4c", 0, 0.6737, 0.25], ["Pb", "4c", 0, 0.848, 0.25], ["I", "4c", 0, 0.2502, 0.25], ["F", "4c", 0, 0.9387, 0.25], ["F", "8e", 0.2744, 0, 0], ["F", "16h", 0.2327, 0.3795, 0.5197]], "relaxed_in": "r²SCAN", "starting_structure": "a calculated one from the Materials Project"}, "values": {"electron_mass_mₑ": 0.64, "electron_masses_by_direction_mₑ": {"along a": 0.56, "along b": 0.6, "along c": 0.82}, "electron_density_of_states_mass_mₑ": 0.67, "effective_density_of_conduction_states_at_300_K_per_cm3": 1.4e+19, "conduction_bottom_at": "zone-boundary point k = (0, 1, 0)", "distance_to_the_next_conduction_band_eV": 0.14, "hole_mass_mₑ": 1.0, "hole_masses_by_direction_mₑ": {"along c": 0.62, "along a": 0.73, "along b": "over 50"}, "hole_density_of_states_mass_mₑ": 3.5, "effective_density_of_valence_states_at_300_K_per_cm3": 1.6e+20, "valence_top_at": "zone-boundary point k = (0.5, 0.5, 0.5)", "distance_to_the_next_valence_band_eV": 0.0}, "ground_state": {"method": "r²SCAN", "program": "dft", "energy_above_hull_meV_per_atom": 2, "magnetic_order": "none"}, "notes_on_the_results": {"notes": ["Holes, whose edge lies at the zone-boundary point k = (0.5, 0.5, 0.5): 0.62 mₑ along c, 0.73 along a and over 160 along b, with a harmonic mean of 1.00. Their density-of-states mass, with all bands and valleys, is 3.48 mₑ. Two bands meet at the edge."]}, "run_times": {"this_property": ["r²SCAN single point with band energies, 6 runs (24 atoms, 20 k-points): from 12 s (bands at 35 k-points) to 67 s (bands at 320 k-points) on 16 vCPUs (AMD EPYC), summing to 4.1 min.", "r²SCAN single point with band energies (24 atoms, 20 k-points, bands at 1 k-point): 20 s on 4 vCPUs (AMD EPYC).", "BoltzTraP2, band interpolation and Boltzmann transport (24 atoms, 7 bands, 700 irreducible k-points): 11 s on 4 vCPUs (Intel Xeon).", "Together these used 68 vCPU-minutes."]}}